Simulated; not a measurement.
{"formula": "W2Ru5ZnB2", "space_group": "P4/mbm", "property": "relaxed structure and formation energy", "method": {"name": "r²SCAN", "program": "dft", "known_error": "On alloys and other crystals with few anions or none in our tests, it missed measured formation enthalpies by 0.05 eV per atom and volumes by 1.5% on average. Its competing phases and elements may have used any of our builds. Put on one zero, their energies agreed within 0.13 meV per atom in nine of ten, but about one magnetic run in fifty ended in another state."}, "notes": ["A learned potential took the relaxation's first steps, and DFT finished it. No distortion of lower symmetry was looked for, except any that an order of spins or orbitals brings, so the crystal may be unstable against one.", "The values with spin–orbit coupling rest on a further run, with no atom moved. All the others leave it out.", "The hull is built from a list of measured and predicted phases of these elements, in the same method. Most of those were relaxed by a learned potential and then loosely by DFT, which in a few left the potential's cell as it was.", "In our tests the cohesive energies of 22 transition metals missed by 0.4 eV per atom on average, and a compound carries its elements' errors in proportion.", "The states at the Fermi level are averaged over about 0.1 eV.", "A label such as Ru1 counts that element's sites, in the structure's order.", "Our list of phases has no other structure of this formula, so none was compared."], "values": {"formation_energy_eV_per_atom": -0.245, "energy_above_hull_meV_per_atom": 0, "cohesive_energy_eV_per_atom": 6.37, "band_gap_eV": 0.0, "states_at_fermi_level_per_eV_per_atom": 0.33, "unenhanced_sommerfeld_coefficient_mJ_per_K2_per_mol_of_atoms": 0.77, "density_g_per_cm3": 12.91, "volume_Å3_per_atom": 12.35, "magnetic_order": "none", "formation_energy_with_spin_orbit_eV_per_atom": -0.238, "band_gap_with_spin_orbit_eV": 0.0, "states_at_fermi_level_with_spin_orbit_per_eV_per_atom": 0.33, "dimensions_of_bonding": 3, "is_polar": false, "nearest_neighbours_Å": {"Ru–B": 2.12, "Ru–Zn": 2.55, "W–B": 2.55}, "neighbours": {"W": "3 B (1 at 2.55 and 2 at 2.85 Å), 10 Ru (2 at 2.74, 4 at 2.77 and 4 at 2.87 Å) and 2 W at 2.90 Å", "Ru1": "4 B at 2.19 Å, 6 Ru (4 at 2.69 and 2 at 2.90 Å) and 4 W at 2.74 Å", "Ru2": "2 B at 2.12 Å (86° apart), 2 Zn at 2.55 Å, 6 Ru at 2.69 to 2.97 Å and 4 W (2 at 2.77 and 2 at 2.87 Å)", "Zn": "8 Ru at 2.55 Å and 2 Zn at 2.90 Å", "B": "6 Ru (4 at 2.12 and 2 at 2.19 Å) and 3 W (1 at 2.55 and 2 at 2.85 Å)"}, "shortest_distances_of_other_pairs_Å": {"W–Zn": 3.4}, "lowest_mixture_of_other_formulas": [{"formula": "WRu2B", "space_group": "C2/m", "share_of_atoms": 0.4, "formation_energy_eV_per_atom": -0.222, "structure_is_from": "our own calculations"}, {"formula": "WRu2Zn", "space_group": "Fm-3m", "share_of_atoms": 0.4, "formation_energy_eV_per_atom": -0.175, "structure_is_from": "the Materials Project"}, {"formula": "RuB", "space_group": "P-6m2", "share_of_atoms": 0.2, "formation_energy_eV_per_atom": -0.356, "structure_is_by_analogy": true}], "energy_above_that_mixture_meV_per_atom": -15}, "structure": {"cell": {"a": 9.235, "c": 2.896}, "sites": [["W", "4g", 0.1785, 0.6785, 0], ["Ru", "2c", 0, 0.5, 0.5], ["Ru", "8j", 0.0684, 0.2166, 0.5], ["Zn", "2a", 0, 0, 0], ["B", "4g", 0.3738, 0.8738, 0]], "relaxed_in": "r²SCAN", "before_relaxation": {"source": "a calculated one from the Alexandria database", "space_group": "P4/mbm", "cell": {"a": 9.327, "c": 2.914}, "sites": [["W", "4g", 0.1785, 0.6785, 0], ["Ru", "2c", 0, 0.5, 0.5], ["Ru", "8j", 0.0679, 0.2173, 0.5], ["Zn", "2a", 0, 0, 0], ["B", "4g", 0.3739, 0.8739, 0]]}}, "notes_on_the_results": {"notes": ["The formation energy is relative to bcc W, hcp Ru, hcp Zn and α-rhombohedral B.", "No lower state came from starting with parallel spins."]}, "run_times": {"relaxation_and_ground_state": ["The learned potential PET-MAD, first guess at the structure, which DFT may not use (20 atoms): 14 s on 4 vCPUs (AMD EPYC).", "r²SCAN single point, 4 runs (20 atoms): from 12 s (126 k-points, light settings) to 23 s (126 k-points, spin-polarised, light settings) on 4 vCPUs (AMD EPYC), summing to 74 s.", "r²SCAN single point (20 atoms, 352 k-points): 9 s on 16 vCPUs (AMD EPYC).", "r²SCAN relaxation (20 atoms, 144 k-points, 5 steps): 12 s on 16 vCPUs (AMD EPYC).", "r²SCAN single point with band energies (20 atoms, 162 k-points, bands at 120 k-points): 15 s on 16 vCPUs (AMD EPYC).", "r²SCAN single point with density of states (20 atoms, 108 k-points, 864-point k-mesh for the density of states): 15 s on 16 vCPUs (AMD EPYC).", "r²SCAN+SOC single point with density of states (20 atoms, 108 k-points, 864-point k-mesh for the density of states): 47 s on 16 vCPUs (AMD EPYC).", "Together these used 32 vCPU-minutes."]}}